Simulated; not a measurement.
{"formula": "Pt6Ga2B", "space_group": "Fm-3m", "property": "relaxed structure and formation energy", "method": {"name": "r²SCAN", "program": "our DFT code", "known_error": "On alloys and other crystals with few anions or none in our tests, it missed measured formation enthalpies by 0.05 eV per atom and volumes by 1.5% on average. Its competing phases and elements may have used any of our builds. Put on one zero, their energies agreed within 0.13 meV per atom in nine of ten, but about one magnetic run in fifty ended in another state."}, "notes": ["A learned potential took the relaxation's first steps, and DFT finished it. No distortion of lower symmetry was looked for, except any that an order of spins or orbitals brings, so the crystal may be unstable against one.", "The values with spin–orbit coupling rest on a further run, with no atom moved. All the others leave it out. In our tests on six compounds, our DFT code and VASP differed by 0.01 eV per atom on average in the coupling's effect on the formation energy.", "The hull is built from a list of measured and predicted phases of these elements, in the same method. Most of those were relaxed by a learned potential and then loosely by DFT, which in a few left the potential's cell as it was.", "In our tests the cohesive energies of 22 transition metals missed by 0.4 eV per atom on average, and a compound carries its elements' errors in proportion.", "The states at the Fermi level are averaged over about 0.1 eV.", "Our list of phases has no other structure of this formula, so none was compared."], "caution": "Some of these results are doubtful; see the notes after them.", "structure": {"cell": {"a": 8.064}, "sites": [["Pt", "24e", 0.2562, 0, 0], ["Ga", "8c", 0.25, 0.25, 0.25], ["B", "4a", 0, 0, 0]], "relaxed_in": "r²SCAN", "before_relaxation": {"source": "a calculated one from the Alexandria database", "space_group": "Fm-3m", "cell": {"a": 8.144}, "sites": [["Pt", "24e", 0.2562, 0, 0], ["Ga", "8c", 0.25, 0.25, 0.25], ["B", "4a", 0, 0, 0]]}}, "values": {"formation_energy_eV_per_atom": -0.368, "energy_above_hull_meV_per_atom": 111, "cohesive_energy_eV_per_atom": 5.47, "band_gap_eV": 0.0, "states_at_fermi_level_per_eV_per_atom": 0.49, "unenhanced_sommerfeld_coefficient_mJ_per_K2_per_mol_of_atoms": 1.15, "density_g_per_cm3": 16.73, "volume_Å3_per_atom": 14.57, "magnetic_order": "none", "formation_energy_with_spin_orbit_eV_per_atom": -0.333, "band_gap_with_spin_orbit_eV": 0.0, "states_at_fermi_level_with_spin_orbit_per_eV_per_atom": 0.37, "dimensions_of_bonding": 3, "is_polar": false, "nearest_neighbours_Å": {"Pt–B": 2.07, "Pt–Ga": 2.85}, "neighbours": {"Pt": "1 B at 2.07 Å, 8 Pt (4 at 2.78 and 4 at 2.92 Å) and 4 Ga at 2.85 Å", "Ga": "12 Pt at 2.85 Å [cuboctahedron]", "B": "6 Pt at 2.07 Å [BPt₆ octahedron]"}, "lowest_mixture_of_other_formulas": [{"formula": "Pt2Ga", "space_group": "Pnma", "share_of_atoms": 0.667, "formation_energy_eV_per_atom": -0.576, "structure_is_by_analogy": true}, {"formula": "Pt2B", "space_group": "Pnnm", "share_of_atoms": 0.333, "formation_energy_eV_per_atom": -0.285, "structure_is_by_analogy": true}], "energy_above_that_mixture_meV_per_atom": 111}, "notes_on_the_results": {"notes": ["In a separate calculation of its elastic constants at 0 K, a strain lowered the structure's energy, so it came out mechanically unstable. These values are for it undistorted.", "The formation energy is relative to fcc Pt, α-Ga and α-rhombohedral B.", "No lower state came from starting with parallel spins."]}, "run_times": {"relaxation_and_ground_state": ["The learned potential PET-MAD, first guess at the structure, which DFT may not use (9 atoms): 18 s on 4 vCPUs (AMD EPYC).", "Our DFT code, r²SCAN single point, 5 runs (9 atoms): from 6 s (6×6×6 k-mesh, spin-polarised, light settings) to 11 s (9×9×9 k-mesh) on 4 vCPUs (AMD EPYC), summing to 39 s.", "Our DFT code, r²SCAN relaxation (9 atoms, 7×7×7 k-mesh, 4 steps): 12 s on 4 vCPUs (Intel Xeon).", "Our DFT code, r²SCAN single point with band energies (9 atoms, 7×7×7 k-mesh, bands at 72 k-points): 10 s on 4 vCPUs (AMD EPYC).", "Our DFT code, r²SCAN single point with density of states (9 atoms, 5×5×5 k-mesh, 10×10×10 k-mesh for the density of states): 10 s on 4 vCPUs (AMD EPYC).", "Our DFT code, r²SCAN+SOC single point with density of states (9 atoms, 5×5×5 k-mesh, 10×10×10 k-mesh for the density of states): 12 s on 16 vCPUs (AMD EPYC).", "Together these used 9.1 vCPU-minutes."]}}